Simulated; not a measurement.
{"formula": "GaSnTaO6", "space_group": "P-31c", "property": "spin–orbit splittings at the band edges", "method": {"name": "r²SCAN with spin–orbit coupling", "program": "dft", "known_error": "In our tests on 11 semiconductors with no atom heavier than tellurium, r²SCAN's split-off energies were typically 5% under the measured ones (in Carrier and Wei, arXiv:cond-mat/0403409), while its gaps are usually too narrow, and its spin splittings have had only one test against measurement (Sakano et al., arXiv:1205.3005)."}, "notes": ["The bands, and so the gap, were made self-consistent with spin–orbit coupling, with no atom moved.", "The crystal has an inversion, which with time reversal keeps every level twofold, so no band's spins are split.", "Coordinates of k are in the reciprocal axes of the conventional cell.", "The remaining notes are on the crystal's structure and ground state.", "In a wide-gap oxide of Ti, V, Nb, Ta, Mo or W, the gap in r²SCAN is typically 0 to 15% below the measured edge of absorption, by our tests."], "values": {"r²SCAN_gap_without_the_coupling_eV": 3.48, "r²SCAN_gap_with_the_coupling_eV": 3.48, "valence_top_at": "near k = (0.08, 0, 0)", "conduction_bottom_at": "near k = (0.33, 0.33, 0.36)", "valence_spin_splitting_meV": 0, "valence_spin_splitting_coefficient_α_eV_Å": 0, "conduction_spin_splitting_meV": 0, "conduction_spin_splitting_coefficient_α_eV_Å": 0}, "structure": {"cell": {"a": 5.062, "c": 8.985}, "sites": [["Ga", "2c", "1/3", "2/3", 0.25], ["Sn", "2b", 0, 0, 0], ["Ta", "2d", "2/3", "1/3", 0.25], ["O", "12i", 0.0005, 0.3407, 0.6309]], "relaxed_in": "r²SCAN", "starting_structure": "a calculated one from the Alexandria database"}, "ground_state": {"method": "r²SCAN", "program": "dft", "energy_above_hull_meV_per_atom": 83, "magnetic_order": "none"}, "notes_on_the_results": {"notes": ["Without the coupling, neither edge is a threefold level that lies clear of the other bands, so no split-off energy is given."]}, "run_times": {"this_property": ["r²SCAN+SOC single point with band energies (18 atoms, 48 k-points, with a search for the band edges over many further k-points): 13 s on 16 vCPUs (AMD EPYC)."]}}